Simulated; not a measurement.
{"formula": "Na5GaGe2", "space_group": "P2_1/m", "property": "Seebeck coefficient against doping and temperature", "of": {"carriers": "holes"}, "method": {"name": "Boltzmann equation at a constant relaxation time, on r²SCAN's bands with spin–orbit coupling", "program": "The DFT code and BoltzTraP2 26.3.1", "known_error": "In our tests on 18 doped crystals with gaps under 1 eV in r²SCAN, it missed 76 measured coefficients by 24 μV/K in the median, and nine in ten by under 100. Our checks add no k-points between the lines that a note describes, so a value can occasionally be off by several times what they show, above all where many bands cross near an edge, as in a supercell."}, "notes": ["The undoped values hang on the gap, and the coefficient above all on the assumption that electrons and holes have the same relaxation time. At 300 K they hold only for a perfect crystal, since a real one's defects can outnumber so few carriers.", "Each mass is that of one parabolic band with as many holes and the same conductivity or Seebeck coefficient. Those are of the holes alone, and count the undoped crystal's own among them.", "The values without an axis are for grains of all orientations side by side. In so low a symmetry the axes are the conductivity's principal ones, which are found anew at each doping and temperature.", "While one sign of carrier conducts, the coefficient depends on how the relaxation time changes with energy, and not on its length. The second set of values has scattering in proportion to the density of states, which in doped crystals missed measurements by more, nearly always falling short, and sometimes had the wrong sign.", "Doping only moves the Fermi level in the static crystal's bands, which is crude at 10²¹ per cm³. Phonon drag and polarons are left out, and whether the crystal can be so doped or so heated isn't calculated."], "caution": "Some of these results are doubtful; see the notes after them.", "values": {"net_doping_per_cm3": [1e+18, 1e+19, 1e+20, 1e+21], "seebeck_coefficient_microvolt_per_K": {"300 K": [571, 375, 195, 88], "600 K": [-65, 463, 308, 145], "900 K": [-189, -16, 338, 178]}, "seebeck_coefficient_with_scattering_by_density_of_states_microvolt_per_K": {"300 K": [491, 300, 122, 28], "600 K": [-373, -166, 206, 85], "900 K": [-223, -258, -74, 124]}, "seebeck_coefficient_by_axis_microvolt_per_K": {"best conducting": {"300 K": [545, 349, 168, 96], "600 K": [-71, 498, 330, 156], "900 K": [-240, 10, 362, 187]}, "second": {"300 K": [603, 406, 222, 81], "600 K": [-32, 442, 284, 134], "900 K": [-170, 2, 323, 167]}, "third": {"300 K": [576, 380, 200, 75], "600 K": [-97, 418, 300, 131], "900 K": [-130, -79, 297, 167]}}, "conductivity_over_relaxation_time_1e18_per_ohm_m_s": {"300 K": [0.026, 0.25, 2.4, 18], "600 K": [0.077, 0.21, 2.0, 17], "900 K": [0.7, 0.57, 1.8, 16]}, "conductivity_over_relaxation_time_by_axis_1e18_per_ohm_m_s": {"best conducting": {"300 K": [0.036, 0.36, 3.0, 28], "600 K": [0.09, 0.29, 2.8, 27], "900 K": [0.88, 0.72, 2.7, 25]}, "second": {"300 K": [0.028, 0.28, 2.8, 17], "600 K": [0.079, 0.23, 2.1, 16], "900 K": [0.65, 0.55, 1.8, 15]}, "third": {"300 K": [0.013, 0.13, 1.2, 9.6], "600 K": [0.061, 0.11, 1.0, 8.4], "900 K": [0.55, 0.46, 0.91, 7.5]}}, "undoped_seebeck_coefficient_microvolt_per_K": {"300 K": -506, "600 K": -274, "900 K": -204}, "undoped_seebeck_coefficient_with_scattering_by_density_of_states_microvolt_per_K": {"300 K": -681, "600 K": -328, "900 K": -219}, "undoped_seebeck_coefficient_by_axis_microvolt_per_K": {"best conducting": {"300 K": -585, "600 K": -323, "900 K": -256}, "second": {"300 K": -433, "600 K": -251, "900 K": -185}, "third": {"300 K": -487, "600 K": -226, "900 K": -141}}, "undoped_conductivity_over_relaxation_time_1e18_per_ohm_m_s": {"300 K": 0.0007, "600 K": 0.11, "900 K": 0.72}, "undoped_conductivity_over_relaxation_time_by_axis_1e18_per_ohm_m_s": {"best conducting": {"300 K": 0.00083, "600 K": 0.13, "900 K": 0.92}, "second": {"300 K": 0.00074, "600 K": 0.11, "900 K": 0.68}, "third": {"300 K": 0.00053, "600 K": 0.083, "900 K": 0.57}}, "undoped_carriers_of_each_sign_per_cm3": {"300 K": 3500000000000000.0, "600 K": 7.2e+17, "900 K": 7.6e+18}, "fermi_level_below_the_valence_band_top_eV": {"300 K": [-0.11, -0.05, 0.02, 0.14], "600 K": [-0.27, -0.16, -0.04, 0.12], "900 K": [-0.32, -0.28, -0.12, 0.08]}, "conductivity_mass_in_electron_masses": {"300 K": [1.1, 1.1, 1.2, 1.5], "600 K": [1.4, 1.4, 1.4, 1.6], "900 K": [1.6, 1.6, 1.6, 1.8]}, "seebeck_mass_in_electron_masses": {"300 K": [1.8, 1.8, 2.0, 3.1], "600 K": [2.4, 2.5, 2.5, 2.9], "900 K": [2.6, 2.6, 2.6, 2.6]}, "highest_power_factor_over_relaxation_time_1e10_W_per_m_K2_s": {"300 K": 14, "600 K": 36, "900 K": 50}, "doping_at_that_power_factor_per_cm3": {"300 K": 1e+21, "600 K": 1e+21, "900 K": 1e+21}, "seebeck_coefficient_at_that_power_factor_microvolt_per_K": {"300 K": 88, "600 K": 145, "900 K": 178}, "with_a_coefficient_of_at_least_100_microvolt_per_K": {"highest_power_factor_over_relaxation_time_1e10_W_per_m_K2_s": {"300 K": 13}, "doping_at_that_power_factor_per_cm3": {"300 K": 7e+20}, "seebeck_coefficient_at_that_power_factor_microvolt_per_K": {"300 K": 101}}, "gap_of_these_bands_eV": 0.41}, "structure": {"cell": {"a": 5.586, "b": 9.226, "c": 8.24, "beta": 98.03}, "sites": [["Na", "2e", 0.0665, 0.25, 0.4828], ["Na", "4f", 0.1808, 0.573, 0.8853], ["Na", "4f", 0.4052, 0.5768, 0.3108], ["Ga", "2e", 0.3101, 0.25, 0.0947], ["Ge", "2e", 0.07, 0.25, 0.8396], ["Ge", "2e", 0.5398, 0.25, 0.3548]], "relaxed_in": "r²SCAN", "starting_structure": "a calculated one from the Materials Project"}, "ground_state": {"method": "r²SCAN", "program": "dft", "energy_above_hull_meV_per_atom": 0, "magnetic_order": "none"}, "notes_on_the_results": {"notes": ["The undoped crystal's own electrons and holes change the coefficient by 10 μV/K or more up to 10¹⁹ per cm³ at 600 K and up to 10²⁰ at 900 K, and the second set's often at heavier doping and lower temperature too. Those values, of which some even have their sign reversed, hang on the gap, and on giving electrons and holes the same relaxation time. r²SCAN usually makes a gap too narrow. HSE06 gives these bands a gap of 0.38 eV.", "The bands have a gap of 0.41 eV, against a gap of 0.43 eV without spin–orbit coupling.", "Within 0.3 eV of their top, the valence bands have maxima at a point near k = (0.19, 0, 0.46) (2 valleys), at a point near k = (0.18, 0, 0.42) (2 valleys, 0.10 eV lower), at a point near k = (0.15, 0.5, 0.4) (2 valleys, 0.16 eV lower), at the zone-boundary point k = (0, 0.5, 0) (one valley, 0.23 eV lower) and further off at other points. Here k is in the reciprocal axes of the conventional cell. Valleys with a barrier of under 15 meV between them count as one. Where two bands cross, the interpolation can make the crossing look like a valley.", "The sums count the calculated bands' states within 1.2 eV of the band edges, with BoltzTraP2's limit on the Fermi function's argument (fd._FD_XMAX) set to 60. For the second set, our script finds the mean squared velocity at each energy in bins of 0.005 meV, on up to eight randomly shifted k-meshes.", "BoltzTraP2 interpolated the bands from 1,369 k-points that symmetry leaves distinct, and misses further points near the edges by about 1 meV. The crystal's lattice planes lie up to 9.2 Å apart, so each k-point near a band edge was put on a line of 16 across the zone, at right angles to those planes. As a check, the sums were repeated with lines of half as many, and with a Fourier series that is smoother from one line to the next, each time with other random shifts. That changes the given tables of Seebeck coefficients and conductivities by 4% or less, with a coefficient's size taken as at least 86 μV/K and at most 500.", "The highest power factor is sought among the dopings of 10¹⁷ to 10²¹ per cm³ that give the coefficient the carriers' own sign, and leave the Fermi level within 0.5 eV of the gap. At 300, 600 and 900 K it is still rising at one of those limits. At 300 K its coefficient is under 100 μV/K in size, so the carriers' own conduction of heat would leave a poor thermoelectric.", "The remaining notes are on the crystal's structure and ground state.", "In r²SCAN, a gap as narrow as this crystal's is often half the real one, or less."]}, "run_times": {"this_property": ["r²SCAN+SOC single point with band energies, 4 runs (16 atoms, 48 k-points): from 25 s (bands at 33 k-points) to 3.0 min (bands at 190 k-points) on 16 vCPUs, summing to 6.1 min.", "r²SCAN+SOC single point with band energies, 5 runs (16 atoms, 48 k-points): from 2.3 min (bands at 205 k-points) to 5.2 min (bands at 206 k-points) on 16 vCPUs (Intel Xeon), summing to 20 min.", "BoltzTraP2, band interpolation and Boltzmann transport, 3 runs (16 atoms, 13 bands): from 38 s to 67 s (both of those: 1,369 irreducible k-points) on 4 vCPUs (AMD EPYC), summing to 2.5 min.", "BoltzTraP2, band interpolation and search for valleys (16 atoms, 13 bands, 347 irreducible k-points): 7 s on 4 vCPUs (AMD EPYC).", "Together these used 7.2 vCPU-hours."]}}